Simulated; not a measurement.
{"material": "CuS₂ on AlP(110)", "family": "metallic compounds on III–V and II–VI semiconductors", "design": {"semiconductor": "AlP", "face": "(110)", "contact": "CuS2"}, "name": "CuS₂ on AlP(110)", "semiconductor": "AlP", "semiconductor_face": "(110)", "contact": "CuS2", "contact_structure": "relaxed from COD 9000742", "contact_space_group": "Pa-3", "spin": "none, so any magnetic order is left out", "terminating_element": null, "segregated_element": null, "method": "Periodic cells of alternating semiconductor and contact, each with two interfaces and its own orientation of the contact, which takes the strain. The learned potential PET-MAD chose each cell's endings and arrangement. Our DFT code then relaxed all but the semiconductor's middle in r²SCAN (PAW, 480 eV). A barrier joins r²SCAN's Fermi level to the bulk's HSE06 band edges through the electrostatic potential in that middle, with spin–orbit coupling in the valence edge. It and the interface energy are means of the cell's two interfaces. The interface energy is against the bulk semiconductor and the strained contact, whose strain energy is the learned potential's, at the chemical potentials given, which are in the middle of any range that is left free, and against the pure element for any added atoms. That with no reservoir has each cell at the potentials that favour it least, of those that the two crystals allow. A relaxation has settled once its forces are under 0.12 eV/Å and the next step promises under 0.03 eV, or once they are under 0.35 eV/Å and two steps have gained under 0.03 eV.", "check_against_measurements": {"summary": "This method failed its comparison with measurements on such contacts. Against 47 published barriers of cleanly laid contacts on III–V crystals, nearly all pure metals and two on an antimony-covered face, it was 0.30 eV off (root mean square), and 0.19 eV too low on average. The difference between two contacts on one crystal was 0.22 eV off, which is worse than the 0.17 eV of predicting none, though the difference between two semiconductors under one metal did beat that. These compounds, the ordered alloys and interface energies are unchecked. So these values are this method's, and aren't known to be a real contact's.", "properties": {}}, "notes": ["every interface is clean and at 0 K; the search lets the outer 3 to 4 Å of each crystal mix, which for a reactive metal can take up most or all of the contact, as that may be only 11 Å thick", "the search is short and can miss the lowest arrangement, and the barriers have no image lowering or band bending", "the k-mesh is shifted to leave out the zone's centre, so states at a band's very edge aren't sampled; a negative barrier means that the Fermi level lies in the band, and its size is rough", "VASP supplied the band edges' small steps from the k-mesh to the true extrema, and the spin–orbit shift"], "caution": "Some of these results are doubtful; see the notes after them.", "electron_barrier_eV": 0.05, "hole_barrier_eV": 2.21, "hse06_band_gap_eV": 2.26, "interface_energy_J_per_m2": -1.21, "interface_energy_with_no_reservoir_J_per_m2": -0.51, "values_are": "means over the cells", "cells_without_a_result": 0, "barrier_standard_error_eV": 0.2, "barrier_standard_error_is": "from the difference between a cell's two interfaces", "chemical_potentials_against_the_elements_eV": {"Al": -0.75, "P": -0.75, "Cu": -0.28, "S": -0.14}, "cells": [{"contact_face": "(110)", "contact_strains_percent": [-5.4, -5.4], "area_angstrom2": 42.3, "formula": "Al29Cu12P24S24", "electron_barrier_eV": 0.02, "hole_barrier_eV": 2.24, "interface_energy_J_per_m2": -1.5, "rough_electron_barriers_at_the_semiconductors_upper_and_lower_faces_from_the_field_in_its_middle_eV": [-0.37, 0.42], "k_mesh": [6, 4, 1], "largest_force_eV_per_angstrom": 0.081, "relaxation_settled": true, "thickest_mixed_layer_angstrom": 3.9, "contact_atoms": 36, "contact_atoms_over_3.6_angstrom_from_the_semiconductors": 19, "structure_from_the_learned_potential": {"lattice_angstrom": [[0.0, 5.472, 0.0], [-7.738, 0.0, 0.0], [2.583, 0.51, 40.373]], "species": ["S", "Al", "Cu", "S", "S", "Cu", "S", "S", "Al", "Al", "Al", "S", "P", "P", "P", "Al", "Al", "Al", "Al", "P", "P", "Al", "P", "Al", "P", "Al", "P", "Al", "P", "Al", "P", "Al", "P", "Al", "P", "Al", "P", "Al", "P", "Al", "P", "Al", "P", "Al", "P", "Al", "P", "Al", "P", "P", "P", "Al", "Al", "Al", "Al", "P", "P", "S", "Al", "P", "Al", "Cu", "Al", "S", "S", "Cu", "S", "S", "Cu", "Cu", "S", "S", "S", "S", "Cu", "Cu", "S", "S", "S", "S", "Cu", "Cu", "S", "S", "S", "S", "Cu", "Cu", "S"], "cartesian_positions_angstrom": [[-4.596, 1.55, -16.642], [-6.525, 2.084, -15.424], [-2.732, 2.364, -15.429], [-7.444, 4.084, -15.238], [-3.251, 4.574, -15.293], [-5.377, 4.485, -15.416], [-1.885, 1.54, -13.46], [-5.769, 1.329, -13.365], [-3.684, 0.183, -13.409], [-1.929, 2.792, -11.604], [-5.808, 2.8, -11.593], [-7.731, 4.102, -11.59], [-3.862, 4.177, -11.57], [-5.808, 1.381, -9.694], [-1.912, 1.375, -9.702], [-7.729, 5.456, -9.682], [-3.862, 5.502, -9.631], [-1.921, 2.734, -7.742], [-5.805, 2.74, -7.735], [-7.732, 4.111, -7.744], [-3.862, 4.1, -7.734], [-3.865, -0.001, -5.797], [-5.8, 1.368, -5.81], [0.002, 0.005, -5.798], [-1.931, 1.37, -5.81], [-1.935, 2.736, -3.869], [-3.869, 4.104, -3.869], [-5.804, 2.736, -3.869], [0.0, 4.104, -3.869], [0.0, 0.0, -1.935], [-1.935, 1.368, -1.935], [-3.869, 0.0, -1.935], [-5.804, 1.368, -1.935], [-5.804, 2.736, 0.0], [0.0, 4.104, 0.0], [-1.935, 2.736, 0.0], [-3.869, 4.104, 0.0], [-3.869, 0.0, 1.935], [-5.804, 1.368, 1.935], [0.0, 0.0, 1.935], [-1.935, 1.368, 1.935], [-1.935, 2.736, 3.869], [-3.869, 4.104, 3.869], [-5.804, 2.736, 3.869], [0.0, 4.104, 3.869], [-0.003, -0.0, 5.79], [-1.938, 1.36, 5.811], [-3.872, -0.008, 5.795], [-5.805, 1.359, 5.81], [-0.006, 4.09, 7.739], [-3.874, 4.09, 7.748], [-5.81, 2.726, 7.724], [-1.94, 2.725, 7.726], [-0.004, 5.455, 9.643], [-3.886, 5.471, 9.651], [-1.936, 1.353, 9.687], [-5.821, 1.366, 9.686], [-0.01, 4.067, 11.57], [-1.967, 2.751, 11.579], [-3.886, 4.16, 11.628], [-5.793, 2.717, 11.62], [-7.739, 5.577, 13.337], [-3.925, 0.252, 13.422], [-1.945, 1.478, 13.468], [-5.843, 1.46, 13.481], [-1.954, 3.217, 14.967], [-7.713, 4.204, 15.188], [-3.807, 4.477, 15.324], [-7.653, 2.371, 16.509], [-3.859, 2.61, 16.648], [-0.08, 5.624, 16.731], [-3.844, 0.428, 16.92], [-5.82, 3.127, 17.693], [-1.064, 2.127, 18.652], [-5.929, 5.295, 18.432], [-1.916, 5.475, 18.43], [-2.678, 3.324, 18.481], [-5.736, 1.939, 19.348], [-7.74, 4.731, 19.936], [-3.089, 0.495, 20.628], [-7.773, 2.606, 20.796], [-3.835, 2.658, 20.561], [-4.705, 4.757, 20.728], [-7.64, 0.437, 21.571], [-2.127, 3.313, 22.078], [-5.122, 1.775, 23.138], [-1.885, 5.5, 22.624], [-5.7, 5.064, 22.946], [-6.722, 3.046, 22.96]]}, "structure_relaxed_in_r2scan": {"lattice_angstrom": [[0.0, 5.472, 0.0], [-7.738, 0.0, 0.0], [2.49, 0.531, 40.498]], "species": ["S", "Al", "Cu", "S", "S", "Cu", "S", "S", "Al", "Al", "Al", "S", "P", "P", "P", "Al", "Al", "Al", "Al", "P", "P", "Al", "P", "Al", "P", "Al", "P", "Al", "P", "Al", "P", "Al", "P", "Al", "P", "Al", "P", "Al", "P", "Al", "P", "Al", "P", "Al", "P", "Al", "P", "Al", "P", "P", "P", "Al", "Al", "Al", "Al", "P", "P", "S", "Al", "P", "Al", "Cu", "Al", "S", "S", "Cu", "S", "S", "Cu", "Cu", "S", "S", "S", "S", "Cu", "Cu", "S", "S", "S", "S", "Cu", "Cu", "S", "S", "S", "S", "Cu", "Cu", "S"], "cartesian_positions_angstrom": [[-4.598, 1.513, -16.658], [-6.515, 2.032, -15.438], [-2.765, 2.338, -15.465], [-7.387, 4.05, -15.256], [-3.202, 4.555, -15.256], [-5.323, 4.475, -15.505], [-1.902, 1.539, -13.464], [-5.794, 1.307, -13.341], [-3.704, 0.191, -13.43], [-1.95, 2.8, -11.634], [-5.818, 2.808, -11.622], [-7.747, 4.103, -11.576], [-3.88, 4.183, -11.577], [-5.82, 1.394, -9.699], [-1.924, 1.386, -9.707], [-7.74, 5.465, -9.703], [-3.875, 5.509, -9.65], [-1.928, 2.738, -7.758], [-5.814, 2.743, -7.75], [-7.741, 4.122, -7.746], [-3.871, 4.108, -7.734], [-3.869, 0.002, -5.808], [-5.805, 1.374, -5.806], [-0.002, 0.008, -5.81], [-1.936, 1.377, -5.807], [-1.935, 2.736, -3.869], [-3.869, 4.104, -3.869], [-5.804, 2.736, -3.869], [0.0, 4.104, -3.869], [0.0, 0.0, -1.935], [-1.935, 1.368, -1.935], [-3.869, 0.0, -1.935], [-5.804, 1.368, -1.935], [-5.804, 2.736, 0.0], [0.0, 4.104, 0.0], [-1.935, 2.736, 0.0], [-3.869, 4.104, 0.0], [-3.869, 0.0, 1.935], [-5.804, 1.368, 1.935], [0.0, 0.0, 1.935], [-1.935, 1.368, 1.935], [-1.935, 2.736, 3.869], [-3.869, 4.104, 3.869], [-5.804, 2.736, 3.869], [0.0, 4.104, 3.869], [0.002, 0.001, 5.794], [-1.933, 1.366, 5.806], [-3.867, -0.005, 5.798], [-5.801, 1.366, 5.807], [0.002, 4.105, 7.737], [-3.866, 4.1, 7.74], [-5.804, 2.731, 7.734], [-1.928, 2.729, 7.732], [0.01, 5.467, 9.661], [-3.872, 5.482, 9.657], [-1.921, 1.37, 9.682], [-5.809, 1.381, 9.686], [0.014, 4.08, 11.552], [-1.949, 2.768, 11.591], [-3.863, 4.175, 11.618], [-5.763, 2.73, 11.636], [-7.715, 5.574, 13.358], [-3.878, 0.27, 13.428], [-1.897, 1.484, 13.432], [-5.81, 1.46, 13.464], [-1.888, 3.211, 14.949], [-7.641, 4.186, 15.194], [-3.727, 4.487, 15.285], [-7.638, 2.4, 16.552], [-3.834, 2.666, 16.623], [0.018, 5.65, 16.73], [-3.671, 0.492, 16.818], [-5.782, 3.156, 17.71], [-1.058, 2.05, 18.711], [-6.119, 5.252, 18.557], [-1.84, 5.428, 18.248], [-2.64, 3.322, 18.49], [-5.656, 1.888, 19.316], [-7.842, 4.677, 20.037], [-3.199, 0.523, 20.753], [-7.691, 2.529, 20.845], [-3.844, 2.681, 20.544], [-4.774, 4.737, 20.808], [-7.701, 0.403, 21.662], [-2.266, 3.359, 22.228], [-5.216, 1.744, 23.276], [-1.985, 5.544, 22.669], [-5.814, 5.063, 23.073], [-6.807, 3.048, 23.061]]}}, {"contact_face": "(100)", "contact_strains_percent": [0.3, -5.4], "area_angstrom2": 63.5, "formula": "Al47Cu20P41S47", "electron_barrier_eV": 0.07, "hole_barrier_eV": 2.19, "interface_energy_J_per_m2": -0.92, "k_mesh": [6, 2, 1], "largest_force_eV_per_angstrom": 0.096, "relaxation_settled": true, "thickest_mixed_layer_angstrom": 2.2, "contact_atoms": 67, "contact_atoms_over_3.6_angstrom_from_the_semiconductors": 48, "structure_from_the_learned_potential": {"lattice_angstrom": [[0.0, 5.472, 0.0], [-11.608, 0.0, 0.0], [-1.607, -1.595, 47.939]], "species": ["S", "Cu", "Cu", "S", "S", "Cu", "Cu", "S", "S", "S", "Al", "S", "Al", "S", "Al", "P", "S", "S", "S", "Al", "Al", "P", "P", "Al", "Al", "P", "P", "Al", "Al", "P", "P", "Al", "Al", "Al", "Al", "P", "P", "P", "Al", "P", "Al", "P", "Al", "P", "Al", "P", "Al", "P", "Al", "P", "Al", "P", "Al", "P", "Al", "P", "Al", "P", "Al", "P", "Al", "P", "Al", "P", "Al", "P", "Al", "P", "Al", "P", "Al", "P", "Al", "P", "Al", "P", "Al", "P", "Al", "P", "P", "P", "P", "Al", "Al", "Al", "Al", "Al", "Al", "P", "P", "P", "P", "Al", "Al", "P", "P", "Al", "S", "Al", "Al", "P", "Al", "S", "S", "Al", "S", "S", "S", "S", "S", "S", "Cu", "S", "Cu", "Cu", "Cu", "S", "S", "S", "S", "S", "S", "Cu", "Cu", "Cu", "Cu", "S", "S", "S", "S", "S", "S", "S", "S", "Cu", "Cu", "Cu", "Cu", "S", "S", "S", "S", "S", "S", "S", "S", "Cu", "Cu", "Cu", "Cu", "S", "S", "S", "S"], "cartesian_positions_angstrom": [[-2.939, 2.455, -18.039], [-8.336, 4.281, -17.629], [-0.81, 1.559, -17.788], [-8.136, 2.005, -17.358], [-0.715, 4.74, -17.386], [-6.136, 0.978, -17.302], [-2.946, 4.557, -17.01], [-3.939, 1.144, -16.856], [-6.243, 4.637, -15.692], [-11.582, 2.115, -15.729], [-9.394, 2.412, -15.601], [-9.203, 4.666, -15.449], [-11.39, 5.36, -15.477], [-4.271, 4.105, -15.153], [-7.461, 5.45, -13.804], [-1.091, 4.771, -13.575], [-9.191, 1.511, -13.482], [-5.66, 1.422, -13.386], [-2.027, 1.272, -13.333], [-3.892, 5.441, -13.355], [-9.527, 2.858, -11.71], [-7.624, 4.2, -11.734], [-0.043, 4.059, -11.71], [-5.793, 2.71, -11.516], [-1.941, 2.663, -11.451], [-3.858, 4.035, -11.482], [-9.67, 1.421, -9.796], [-7.722, 5.503, -9.736], [-11.587, 5.486, -9.729], [-5.792, 1.36, -9.606], [-1.935, 1.3, -9.578], [-3.884, 5.434, -9.578], [-9.66, 2.725, -7.78], [-1.914, 2.739, -7.693], [-5.818, 2.746, -7.696], [-11.581, 4.106, -7.793], [-7.75, 4.12, -7.795], [-3.864, 4.077, -7.672], [0.018, -0.008, -5.815], [-1.916, 1.358, -5.789], [-7.749, -0.011, -5.816], [-9.669, 1.374, -5.832], [-3.868, 0.014, -5.775], [-5.817, 1.359, -5.792], [-9.673, 2.736, -3.869], [0.0, 4.104, -3.869], [-5.804, 2.736, -3.869], [-7.738, 4.104, -3.869], [-1.935, 2.736, -3.869], [-3.869, 4.104, -3.869], [-7.738, 0.0, -1.935], [-9.673, 1.368, -1.935], [-3.869, 0.0, -1.935], [-5.804, 1.368, -1.935], [0.0, 0.0, -1.935], [-1.935, 1.368, -1.935], [-5.804, 2.736, 0.0], [-7.738, 4.104, 0.0], [-1.935, 2.736, 0.0], [-3.869, 4.104, 0.0], [-9.673, 2.736, 0.0], [-11.608, 4.104, 0.0], [-3.869, 0.0, 1.935], [-5.804, 1.368, 1.935], [0.0, 0.0, 1.935], [-1.935, 1.368, 1.935], [-7.738, 0.0, 1.935], [-9.673, 1.368, 1.935], [-1.935, 2.736, 3.869], [-3.869, 4.104, 3.869], [-9.673, 2.736, 3.869], [-11.608, 4.104, 3.869], [-5.804, 2.736, 3.869], [-7.738, 4.104, 3.869], [0.0, -0.006, 5.808], [-1.933, 1.363, 5.806], [-7.747, -0.002, 5.808], [-9.677, 1.367, 5.814], [-3.868, -0.001, 5.798], [-5.808, 1.358, 5.791], [-3.871, 4.091, 7.728], [-11.607, 4.095, 7.751], [-7.749, 4.102, 7.757], [-5.818, 2.735, 7.705], [-1.933, 2.727, 7.738], [-9.675, 2.727, 7.753], [-3.875, 5.48, 9.635], [-11.602, 5.455, 9.685], [-7.759, 5.443, 9.71], [-5.825, 1.352, 9.621], [-1.926, 1.357, 9.68], [-9.68, 1.36, 9.706], [-3.863, 4.093, 11.561], [-5.805, 2.746, 11.51], [-1.914, 2.767, 11.581], [-11.6, 4.129, 11.659], [-7.772, 4.046, 11.686], [-9.716, 2.684, 11.666], [-5.802, 1.28, 13.258], [-3.85, 5.568, 13.379], [-7.729, 5.523, 13.538], [-1.96, 1.504, 13.567], [-0.067, 5.482, 13.626], [-9.684, 1.325, 13.569], [-5.777, 3.654, 15.157], [-2.028, 3.021, 15.442], [-3.87, 4.615, 15.445], [-0.217, 4.291, 15.485], [-7.365, 4.857, 15.656], [-2.347, 1.993, 17.455], [-7.158, 2.249, 17.962], [-10.334, 0.984, 17.921], [-8.222, 5.857, 18.66], [-3.142, 3.515, 18.686], [-5.219, 2.801, 18.856], [-2.076, 5.525, 18.767], [-10.553, 3.014, 18.912], [-8.321, 3.629, 19.027], [-11.449, 5.117, 19.02], [-8.597, 0.833, 20.944], [-2.816, 0.787, 20.859], [-5.683, 2.364, 21.014], [-11.52, 2.391, 20.926], [-7.993, 3.011, 21.473], [-2.193, 2.927, 21.569], [-5.072, 5.752, 21.78], [-10.931, 5.686, 21.463], [-7.367, 5.143, 22.084], [-1.606, 5.11, 22.056], [-10.309, 3.552, 22.099], [-4.457, 3.553, 22.131], [-10.276, 0.803, 23.973], [-4.492, 0.836, 24.023], [-7.404, 2.394, 23.946], [-1.559, 2.392, 23.939], [-7.986, 5.701, 24.497], [-2.166, 5.72, 24.531], [-5.113, 2.989, 24.56], [-10.882, 2.961, 24.518], [-8.603, 3.554, 25.109], [-2.772, 3.57, 25.064], [-5.706, 5.145, 25.171], [-11.468, 5.109, 25.133], [-8.617, 0.803, 27.188], [-2.749, 0.872, 26.905], [-5.708, 2.419, 26.964], [-11.513, 2.352, 27.164], [-8.006, 3.015, 27.387], [-2.194, 3.058, 27.354], [-5.105, 5.73, 27.555], [-10.881, 5.652, 27.539], [-7.372, 5.054, 28.259], [-1.573, 5.175, 28.098], [-10.237, 3.527, 28.269], [-4.452, 3.57, 28.061]]}, "structure_relaxed_in_r2scan": {"lattice_angstrom": [[0.0, 5.472, 0.0], [-11.608, 0.0, 0.0], [-1.593, -1.589, 47.998]], "species": ["S", "Cu", "Cu", "S", "S", "Cu", "Cu", "S", "S", "S", "Al", "S", "Al", "S", "Al", "P", "S", "S", "S", "Al", "Al", "P", "P", "Al", "Al", "P", "P", "Al", "Al", "P", "P", "Al", "Al", "Al", "Al", "P", "P", "P", "Al", "P", "Al", "P", "Al", "P", "Al", "P", "Al", "P", "Al", "P", "Al", "P", "Al", "P", "Al", "P", "Al", "P", "Al", "P", "Al", "P", "Al", "P", "Al", "P", "Al", "P", "Al", "P", "Al", "P", "Al", "P", "Al", "P", "Al", "P", "Al", "P", "P", "P", "P", "Al", "Al", "Al", "Al", "Al", "Al", "P", "P", "P", "P", "Al", "Al", "P", "P", "Al", "S", "Al", "Al", "P", "Al", "S", "S", "Al", "S", "S", "S", "S", "S", "S", "Cu", "S", "Cu", "Cu", "Cu", "S", "S", "S", "S", "S", "S", "Cu", "Cu", "Cu", "Cu", "S", "S", "S", "S", "S", "S", "S", "S", "Cu", "Cu", "Cu", "Cu", "S", "S", "S", "S", "S", "S", "S", "S", "Cu", "Cu", "Cu", "Cu", "S", "S", "S", "S"], "cartesian_positions_angstrom": [[-2.964, 2.462, -18.051], [-8.37, 4.235, -17.67], [-0.838, 1.537, -17.798], [-8.139, 1.993, -17.301], [-0.696, 4.744, -17.386], [-6.147, 0.946, -17.292], [-2.953, 4.561, -17.074], [-3.949, 1.12, -16.884], [-6.232, 4.594, -15.662], [-11.597, 2.139, -15.701], [-9.41, 2.429, -15.587], [-9.19, 4.68, -15.438], [-11.387, 5.388, -15.516], [-4.246, 4.078, -15.11], [-7.482, 5.434, -13.835], [-1.054, 4.752, -13.564], [-9.202, 1.505, -13.456], [-5.7, 1.423, -13.379], [-2.047, 1.24, -13.343], [-3.948, 5.458, -13.365], [-9.516, 2.858, -11.71], [-7.619, 4.209, -11.73], [-0.024, 4.063, -11.686], [-5.795, 2.715, -11.531], [-1.938, 2.682, -11.513], [-3.862, 4.047, -11.483], [-9.66, 1.427, -9.779], [-7.72, 5.505, -9.747], [-11.585, 5.497, -9.738], [-5.79, 1.367, -9.604], [-1.937, 1.321, -9.605], [-3.877, 5.438, -9.594], [-9.66, 2.728, -7.786], [-1.911, 2.739, -7.718], [-5.814, 2.749, -7.706], [-11.581, 4.114, -7.79], [-7.747, 4.125, -7.788], [-3.862, 4.083, -7.672], [0.016, -0.008, -5.825], [-1.916, 1.365, -5.791], [-7.748, -0.008, -5.823], [-9.67, 1.378, -5.825], [-3.865, 0.016, -5.785], [-5.815, 1.363, -5.788], [-9.673, 2.736, -3.869], [0.0, 4.104, -3.869], [-5.804, 2.736, -3.869], [-7.738, 4.104, -3.869], [-1.935, 2.736, -3.869], [-3.869, 4.104, -3.869], [-7.738, 0.0, -1.935], [-9.673, 1.368, -1.935], [-3.869, 0.0, -1.935], [-5.804, 1.368, -1.935], [0.0, 0.0, -1.935], [-1.935, 1.368, -1.935], [-5.804, 2.736, 0.0], [-7.738, 4.104, 0.0], [-1.935, 2.736, 0.0], [-3.869, 4.104, 0.0], [-9.673, 2.736, 0.0], [-11.608, 4.104, 0.0], [-3.869, 0.0, 1.935], [-5.804, 1.368, 1.935], [0.0, 0.0, 1.935], [-1.935, 1.368, 1.935], [-7.738, 0.0, 1.935], [-9.673, 1.368, 1.935], [-1.935, 2.736, 3.869], [-3.869, 4.104, 3.869], [-9.673, 2.736, 3.869], [-11.608, 4.104, 3.869], [-5.804, 2.736, 3.869], [-7.738, 4.104, 3.869], [0.002, -0.004, 5.809], [-1.933, 1.366, 5.801], [-7.746, -0.002, 5.811], [-9.675, 1.37, 5.81], [-3.868, 0.0, 5.801], [-5.809, 1.362, 5.789], [-3.872, 4.096, 7.724], [-11.606, 4.101, 7.744], [-7.748, 4.108, 7.753], [-5.817, 2.736, 7.712], [-1.931, 2.73, 7.74], [-9.674, 2.728, 7.756], [-3.874, 5.486, 9.644], [-11.6, 5.457, 9.69], [-7.759, 5.448, 9.717], [-5.825, 1.362, 9.626], [-1.925, 1.364, 9.671], [-9.678, 1.368, 9.701], [-3.863, 4.102, 11.56], [-5.807, 2.76, 11.528], [-1.91, 2.772, 11.584], [-11.596, 4.139, 11.654], [-7.778, 4.056, 11.678], [-9.717, 2.683, 11.678], [-5.806, 1.262, 13.229], [-3.84, 5.572, 13.397], [-7.728, 5.51, 13.552], [-1.964, 1.523, 13.559], [-0.086, 5.494, 13.635], [-9.685, 1.322, 13.555], [-5.786, 3.651, 15.056], [-2.037, 3.021, 15.465], [-3.885, 4.623, 15.439], [-0.222, 4.285, 15.459], [-7.373, 4.804, 15.648], [-2.418, 1.956, 17.406], [-7.134, 2.247, 17.959], [-10.366, 1.003, 17.924], [-8.239, 5.9, 18.67], [-3.167, 3.524, 18.608], [-5.226, 2.8, 18.863], [-2.088, 5.52, 18.796], [-10.538, 3.03, 18.891], [-8.331, 3.652, 18.962], [-11.486, 5.1, 18.954], [-8.587, 0.846, 20.937], [-2.786, 0.823, 20.858], [-5.665, 2.355, 21.018], [-11.485, 2.385, 20.905], [-7.997, 2.997, 21.526], [-2.152, 2.916, 21.636], [-5.053, 5.763, 21.796], [-10.909, 5.714, 21.547], [-7.345, 5.119, 22.033], [-1.599, 5.105, 22.04], [-10.307, 3.565, 22.08], [-4.434, 3.563, 22.102], [-10.277, 0.811, 23.983], [-4.508, 0.848, 24.061], [-7.418, 2.379, 23.952], [-1.539, 2.37, 23.984], [-8.002, 5.671, 24.415], [-2.16, 5.713, 24.545], [-5.097, 2.99, 24.612], [-10.866, 2.98, 24.497], [-8.59, 3.557, 25.134], [-2.776, 3.584, 25.065], [-5.732, 5.143, 25.181], [-11.457, 5.088, 25.135], [-8.63, 0.815, 27.316], [-2.704, 0.878, 26.949], [-5.681, 2.411, 26.993], [-11.532, 2.355, 27.253], [-7.989, 3.011, 27.418], [-2.202, 3.064, 27.39], [-5.123, 5.731, 27.609], [-10.902, 5.662, 27.602], [-7.394, 5.019, 28.336], [-1.566, 5.163, 28.145], [-10.255, 3.544, 28.318], [-4.44, 3.578, 28.081]]}}], "notes_on_the_results": {"notes": ["at electron barriers under 0.04 eV the Fermi level is inside r²SCAN's own conduction band, whose electrons may hold the barrier up", "in all of its cells the two crystals have mixed, so the interface isn't abrupt: the barrier there is that of the mixed layer found, and not of the contact's own crystal and face, and the interface energy includes the heat of that reaction, as far as this thin cell and short search let it go", "the search could add or remove atoms at the chemical potentials given, as if from a reservoir, and the interface energy includes what that gained; had the two crystals been their only source, with pure elements left over, the same cells would give −0.51 J/m², or less if those elements reacted in turn"]}, "run_times": ["structure search with the learned potential PET-MAD, 3 runs (89 to 155 atoms): 616 to 931 s each on 16 vCPUs (AMD EPYC).", "r²SCAN relaxation in our DFT code, 2 runs (89 to 155 atoms): 58 to 138 s each on 16 vCPUs (AMD EPYC, Intel Xeon).", "r²SCAN single point in our DFT code (89 atoms): 257 s on 16 vCPUs (AMD EPYC).", "r²SCAN single point in our DFT code (155 atoms): 143 s on 16 vCPUs (AMD EPYC)."]}